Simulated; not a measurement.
{"formula": "Cs2K2OCl2", "space_group": "I4/mmm", "property": "refractive index and optical absorption", "method": {"name": "r²SCAN+rVV10 by independent particles, moved to HSE06's gap, without excitons, local fields, phonons or spin–orbit coupling", "program": "dft", "known_error": "In our tests on 54 crystals with direct gaps over 1.2 eV, it missed the refractive index measured below the gap by 3% on average, while Abbe numbers were about a quarter too high, and absorption near the edge was often only half the measured."}, "notes": ["The onsets share the error of HSE06's gap. In our tests on 150 semiconductors to which it gave 1 to 4 eV, HSE06 missed the measured gap by 0.3 eV on average, and was up to about 1 eV too narrow in ionic ones.", "The remaining notes are on the crystal's structure and ground state.", "The gap in r²SCAN+rVV10 is typically 20 to 30% too narrow, by our tests."], "values": {"refractive_index_at_long_wavelengths": 1.64, "electronic_permittivity": 2.68, "refractive_index_at_589_nm": 1.67, "refractive_index_at_589_nm_by_polarisation": {"across c": 1.62, "along c": 1.77}, "birefringence_at_long_wavelengths": 0.116, "birefringence_at_589_nm": 0.152, "abbe_number": null, "onset_of_direct_absorption_at_1_per_μm_eV": 2.81, "onset_above_band_gap_eV": 0.27, "onset_of_direct_absorption_at_10_per_μm_eV": 4.25, "direct_absorption_at_589_nm_per_μm": 0, "efficiency_of_an_ideal_solar_cell_0.5_μm_thick_by_direct_absorption_percent": 6.2}, "structure": {"cell": {"a": 5.125, "c": 17.082}, "sites": [["Cs", "4e", 0, 0, 0.1597], ["K", "4c", 0, 0.5, 0], ["O", "2a", 0, 0, 0], ["Cl", "4e", 0, 0, 0.3731]], "relaxed_in": "r²SCAN+rVV10", "starting_structure": "a calculated one, made by putting other elements into a structure from the Materials Project or the Crystallography Open Database and relaxing it with the learned potential PET-OMat"}, "ground_state": {"method": "r²SCAN+rVV10", "program": "dft", "energy_above_hull_meV_per_atom": 8, "magnetic_order": "none"}, "notes_on_the_results": {"notes": ["Every transition is moved up by 0.91 eV, which makes the least direct gap 2.53 eV, as in HSE06. That is also its band gap.", "The transition across r²SCAN+rVV10's least direct gap, at Γ, is weak: its Kane energy 2|p|²/m is 0.09 eV, as a mean over polarisations (0.13 across c and 0.00 along c). That is summed over the 2 transitions within about 0.03 eV of the lowest. No transition at that point up to 3.0 eV higher has a mean Kane energy of 1 eV.", "Some polarisation reaches 1 per μm at 2.75 eV, and at 3.98 eV all of them do, a spread of 1.23 eV. By axis, it is first reached at 3.98 eV across c and 2.75 eV along c.", "Up to 10 eV, the mean ε₂, smoothed by 0.1 eV, has peaks of 0.58 at 4.3 eV, 0.56 at 4.7 eV, 2.6 at 7.8 eV and 2.8 at 9.1 eV.", "The mean index rises by 0.0414 from 656 to 486 nm, for an Abbe number of 16.3, which doesn't count, since the crystal absorbs at or near those wavelengths.", "Sunlight (AM1.5G) offers 5.8 mA/cm² above the band gap of 2.53 eV, of which a film 500 nm thick on a mirror, with no reflection at its front, absorbs 3.0. With only the radiative loss of a perfect absorber with that gap, a film's efficiency would be 6.2%."]}, "run_times": {"this_property": ["HSE06 single point with band energies (7 atoms, 75 k-points, bands at 4 k-points): 13 s on 16 vCPUs (AMD EPYC).", "r²SCAN+rVV10 single point with independent-particle optics (7 atoms, 72 k-points, 68 bands, k·p interpolation between the k-points): 19 s on 4 vCPUs (AMD EPYC).", "r²SCAN+rVV10 single point with independent-particle optics (7 atoms, 72 k-points, 1 k-point for the optics, 15 empty bands): 12 s on 4 vCPUs (AMD EPYC).", "Together these used 5.5 vCPU-minutes."]}}